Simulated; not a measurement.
{"fragment": "Al(C2H5)2(dmap)", "formula": "AlC9H22NO", "abbreviations": {"dmap": "1-dimethylamino-2-propoxide, C5H12NO"}, "face": "θ-CuAl₂(101)", "about": "Part of a network of reactions for the thermal atomic layer deposition of CuAl2 on itself. The slab was cut from the crystal at rev-vdW-DF2's lattice (a = 6.044, c = 4.870 Å), and is 6.3 Å thick, with its lowest 42% of atoms held and Al and Cu outermost. In rev-vdW-DF2 its surface energy is 20% above that of the lowest face that was tried, (001), at chemical potentials midway between those of the film's equilibria with its two neighbouring solids. In rev-vdW-DF2's tests of this slab with Cl, CO and an adatom, a finer k-mesh than the energies' moved an energy of adsorption by up to 0.03 eV (2.5%), a wider cell (where the site was the same) by 0.01 eV (1.1%), and more held layers by 0.11 eV (10.4%), where the percentages are of those energies' mean size. By rev-vdW-DF2's static energies this ending would take up more Al even at the film's Al-poor limit, so a lone fragment here binds to a face that would probably be partly covered. The film is taken to be this form of the crystal, though it may grow in another, or be amorphous.", "method": "Plane-wave PAW DFT. rev-vdW-DF2 made the structures and vibrations, from starts that learned potentials proposed, and r²SCAN+rVV10, optB88-vdW and RPBE are single points on those structures. optB88-vdW is close kin to rev-vdW-DF2, so their agreement shows little, and RPBE has no dispersion, so it binds large fragments too weakly. A star marks what is adsorbed. Each fragment is alone in its cell on a clean face, where a film that grows is crowded and rough. Energies are electronic, with no zero-point energy unless they say so. The slab is Al64Cu32, with its lowest 40 atoms held, in a cell of 1.88 nm² by 25 Å, with a dipole correction. Its k-mesh is 2×2 shifted for structures and 2×2 shifted for energies, which are extrapolated from a Gaussian smearing of 0.2 eV. Each energy had a search for lower electronic states. rev-vdW-DF2's also tested for a magnet, and the other methods have spin only where it found one. Free molecules and solids were relaxed in rev-vdW-DF2 too, in cells and meshes of their own, and each method has one cutoff for them and the slab. Atoms count as bonded within 1.22 times the sum of their covalent radii plus 0.1 Å, and hollows of different stacking aren't told apart. Wavenumbers are with the slab held still, so by the reduced mass the stretch of a bond to one of its atoms is too low, by up to about half where that atom is much the lighter.", "search": "The learned potential PET-MAD relaxed 112 starts, which were made by docking it at random sites. It then tried 96 changes to the lowest. Another learned potential relaxed 144 more starts. DFT relaxed 4 of the proposed structures.", "known_errors": ["Against 9 binding energies of H, O and small molecules on Ru, Rh and Ir, derived from measurements, the mean absolute error was 0.33 eV (29% of the mean size) in rev-vdW-DF2, 0.49 (43%) in r²SCAN+rVV10, 0.33 (29%) in optB88-vdW and 0.29 (25%) in RPBE. In rev-vdW-DF2, all of them were too strong. RPBE's error is mostly that of NH₃ and two alkanes, which it binds too weakly or not at all. In rev-vdW-DF2, 7 differences between them of over 0.2 eV (0.61 on average) were 25% off, and 100% had the right sign. So rev-vdW-DF2 missed our pass mark (0.2 eV and 25%, with differences under 50% off and 85% right in sign). Trends between faces are barely tested. No measured case had a halogen, a precursor or a large ligand, or was on Mo or a compound.", "In all 26 whole reactions that were checked against tabulated enthalpies (of metal halides, carbonyls and RuO₄), all four methods put the way from the gaseous precursor to the film too far uphill, by a mean 1.6 to 1.9 eV a molecule (47% to 57% of the mean size). Their spread doesn't show this error, and how it's shared among the steps is unknown.", "A random 75 early fragments were searched again, about three times as hard and from another seed. In rev-vdW-DF2 that found a state over 0.1 eV lower (3% of a mean formation energy) in 6 of them, by at most 0.8 eV. The larger ones among them had had about 50 to 65 starts on PET-MAD, where later ones have 112."], "first_starts_that_became_something_else_on_PET-MAD": {"Al(C2H5)(dmap)* + C2H5*": 11, "Al(dmap)* + 2 C2H5*": 1}, "adsorption_energy_eV": {"reaction": "Al(C2H5)2(dmap)(g) → Al(C2H5)2(dmap)*", "rev-vdW-DF2": -1.6, "r²SCAN+rVV10": -1.78, "optB88-vdW": -1.73, "RPBE": 0.05, "range": "1.83 eV, 142% of their mean size (0.18 eV without RPBE)", "signs": "differ, but only by RPBE's"}, "formation_energy_eV": {"reaction": "Al(solid) + 9 CH4(g) + H2O(g) + NH3(g) → Al(C2H5)2(dmap)* + 9.5 H2(g)", "rev-vdW-DF2": 4.19, "r²SCAN+rVV10": 4.8, "optB88-vdW": 3.73, "RPBE": 7.82, "range": "4.09 eV, 80% of their mean size (1.07 eV without RPBE)", "signs": "agree"}, "desorption": {"about": "Whole, by detailed balance with an ideal gas, assuming that every collision sticks with no barrier, on 15 sites a nm². It may react sooner. The adsorbate's atoms vibrate harmonically on a rigid slab, with imaginary modes and those under 50 cm⁻¹ raised to that, which understates the entropy of what is loosely bound.", "°C": [200, 300, 400], "rev-vdW-DF2_zero_point_change_on_adsorbing_eV": -0.0, "free_energy_of_adsorption_at_10_Pa_eV": {"rev-vdW-DF2": [-0.16, 0.13, 0.42], "r²SCAN+rVV10": [-0.34, -0.05, 0.24], "optB88-vdW": [-0.29, 0.0, 0.29]}, "log10_rate_constant_per_s": {"rev-vdW-DF2": [2.0, 4.9, 6.8], "r²SCAN+rVV10": [0.1, 3.3, 5.5], "optB88-vdW": [0.7, 3.8, 5.9], "range": [1.9, 1.6, 1.3]}, "unbound_at_this_structure_or_too_weakly_bound_for_a_rate_in": ["RPBE"]}, "in_rev-vdW-DF2": {"bonded": "Al to 1 Al and 1 Cu; O to 1 Al; N to 1 Al", "bonds_to_the_slab_Å": {"Al1–Cu(s)": [2.54], "Al1–Al(s)": [2.96], "O22–Al(s)": [1.87], "N26–Al(s)": [2.17]}, "own_bonds_Å": {"Al1–C2": 2.0, "C2–C5": 1.54, "Al1–C9": 1.99, "C9–C12": 1.53, "C16–C20": 1.52, "Al1–O22": 1.93, "C20–O22": 1.45, "C20–C23": 1.54, "C23–N26": 1.5, "N26–C27": 1.49, "N26–C31": 1.48}, "bader_charge_e": -0.4, "bader_charges_e": {"Al1": 2.15, "C2": -0.65, "C5": 0.03, "C9": -0.63, "C12": 0.03, "C16": 0.03, "C20": 0.46, "O22": -1.44, "C23": 0.27, "N26": -1.11, "C27": 0.27, "C31": 0.28}, "work_function_eV": {"clean": 4.58, "with_it": 3.89}, "d_band_centre_of_the_bonded_atoms_when_clean_eV": -3.3, "largest_move_of_a_slab_atom_Å": 0.35, "wavenumbers_cm-1": "49 58 63 72 77 84 92 97 115 118 133 141 152 160 194 205 214 230 235 250 260 271 299 313 334 391 416 441 449 488 526 554 569 599 622 810 844 888 892 895 906 923 929 971 973 997 999 1026 1073 1086 1111 1141 1156 1165 1167 1208 1212 1216 1266 1300 1330 1347 1356 1357 1366 1386 1388 1389 1407 1420 1425 1427 1431 1435 1441 1443 1444 1446 1450 1454 2860 2882 2887 2894 2901 2914 2915 2918 2920 2921 2942 2944 2954 2954 2960 2984 2991 3009 3011 3014 3025 3040", "poses_and_their_eV_above_it_on_the_structures_mesh": [["Al to 1 Al and 1 Cu; O to 1 Al; N to 1 Al", 0.0], ["O to 1 Al", 0.05], ["O to 1 Al", 0.09]], "structure_Å": "Al1 0.00 0.00 2.11; C2 1.57 -0.96 2.89; H3 1.42 -2.03 2.65; H4 2.52 -0.70 2.38; C5 1.73 -0.81 4.41; H6 2.58 -1.40 4.80; H7 1.92 0.24 4.71; H8 0.83 -1.14 4.95; C9 -1.62 -0.02 3.27; H10 -1.93 -1.07 3.36; H11 -1.29 0.28 4.28; C12 -2.81 0.84 2.84; H13 -2.54 1.91 2.73; H14 -3.20 0.52 1.86; H15 -3.66 0.79 3.55; C16 0.40 3.12 3.75; H17 0.90 3.92 4.32; H18 -0.63 3.43 3.54; H19 0.37 2.22 4.39; C20 1.15 2.84 2.46; H21 1.12 3.75 1.83; O22 0.44 1.83 1.69; C23 2.61 2.41 2.66; H24 2.80 2.17 3.73; H25 2.81 1.50 2.07; N26 3.64 3.42 2.24; C27 4.98 2.89 2.61; H28 5.06 2.81 3.71; H29 5.12 1.90 2.16; H30 5.76 3.57 2.24; C31 3.44 4.72 2.92; H32 3.47 4.58 4.02; H33 4.24 5.41 2.62; H34 2.48 5.17 2.63; Cu(s) -0.73 -0.45 -0.28; Al(s) -0.45 2.10 0.07; Al(s) 3.70 3.68 0.08"}, "run_times": ["a search for a fragment's poses with the learned potential PET-MAD (130 atoms): 1,258 s on 16 vCPUs (Intel Xeon).", "relaxations with a learned potential, and not DFT (130 atoms): 27 s on one shared H100.", "rev-vdW-DF2 relaxation of a slab, 5 runs (96 to 130 atoms): 142 to 392 s each on 16 vCPUs (AMD EPYC, Intel Xeon).", "rev-vdW-DF2 single point on a slab, with a search for lower electronic states, 4 runs (96 to 130 atoms): 40 to 200 s each on 16 vCPUs (AMD EPYC, Intel Xeon).", "r²SCAN+rVV10 single point on a slab, with a search for lower electronic states, 2 runs (96 to 130 atoms): 136 to 475 s each on 16 vCPUs (Intel Xeon).", "optB88-vdW single point on a slab, with a search for lower electronic states, 2 runs (96 to 130 atoms): 31 to 137 s each on 16 vCPUs (AMD EPYC, Intel Xeon).", "RPBE single point on a slab, with a search for lower electronic states, 2 runs (96 to 130 atoms): 27 to 103 s each on 16 vCPUs (AMD EPYC, Intel Xeon).", "rev-vdW-DF2 force constants of an adsorbate by finite differences in the DFT code, 6 runs (130 atoms): 1,103 to 1,914 s each on 16 vCPUs (AMD EPYC, Intel Xeon)."]}